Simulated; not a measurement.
{"formula": "Gd6WO12", "space_group": "R-3", "property": "vacancy", "of": {"defect": "O vacancy", "site": ["O", "18f", 0.0386, 0.1808, 0.8893], "charge": 0}, "method": {"name": "r²SCAN supercell, relaxed in a fixed cell", "program": "dft", "known_error": "In 25 pure metals the vacancy's energy was 0.3 eV from the measured one on average and up to 1.1 eV off, and O's in twelve oxides 0.8 eV and up to 1.9; no alloy or metallic compound was checked, and of magnetic compounds only two oxides, whose O vacancies were 0.3 and 0.9 eV too high."}, "notes": ["It is in an antiferromagnetic supercell of 114 atoms that repeats every 11.9 Å.", "In the compound the chemical potential of O is at most its element's, and wherever it is lower, the vacancy costs less by as much.", "Only the neutral defect was calculated, though in a crystal with a gap a charged one may cost less.", "An element's sites are numbered in the order in which the structure lists them.", "The values leave out spin–orbit coupling.", "The remaining notes are on the crystal's structure and ground state.", "In a wide-gap oxide of Ti, V, Nb, Ta, Mo or W, the gap in r²SCAN is typically 0 to 15% below the measured edge of absorption, by our tests.", "With spin–orbit coupling a gap in r²SCAN is usually too narrow, so it needn't be nearer the real one than the gap without.", "r²SCAN can choose the wrong magnetic order, or give one to a crystal that really has none."], "values": {"formation_energy_with_its_atom_put_in_its_element_eV": 6.03, "the_same_with_no_atom_moved_eV": 6.53, "element_as": "O₂ molecules", "change_of_net_moment_muB": 0.0}, "structure": {"cell": {"a": 9.896, "c": 9.472}, "sites": [["Gd", "18f", 0.044, 0.2558, 0.6448], ["W", "3a", 0, 0, 0], ["O", "18f", 0.0339, 0.2242, 0.4013], ["O", "18f", 0.0386, 0.1808, 0.8893]], "relaxed_in": "r²SCAN", "starting_structure": "a calculated one from the Materials Project"}, "ground_state": {"method": "r²SCAN", "program": "dft", "energy_above_hull_meV_per_atom": 0, "magnetic_order": "antiferromagnetic"}, "notes_on_the_results": {"notes": ["Of the sites that DFT relaxed, the cheapest is O2.", "Relaxing moves the nearest atom, W, by 0.17 Å outwards.", "The crystal's gap in r²SCAN is 3.26 eV, and the vacancy leaves 2.0 electrons in it, about 2.4 eV above the valence band.", "A learned potential (PET-OMat) gave DFT its first guesses, and found no other low minimum by pushing the atoms around this vacancy. Also relaxed: O1, 0.16 eV higher (its largest move is Gd's 0.21 Å and its highest filled level lies about 2.8 eV above the valence band)."]}, "run_times": {"this_property": ["The learned potential PET-OMat, relaxations of a supercell with a vacancy (113 atoms, 2 defect positions): 77 s on 16 vCPUs (AMD EPYC).", "r²SCAN relaxation in a fixed cell, 3 runs (4 k-points, spin-polarised): from 2.2 min (114 atoms, 5 steps) to 7.1 min (113 atoms, 12 steps) on 16 vCPUs (AMD EPYC), summing to 14 min.", "r²SCAN single point, 2 runs (19 atoms, spin-polarised): 35 s (24 k-points) and 80 s (72 k-points) on 4 vCPUs (AMD EPYC).", "r²SCAN single point, 3 runs (113 atoms, spin-polarised): from 92 s (4 k-points) to 4.6 min (12 k-points) on 16 vCPUs (AMD EPYC), summing to 8.5 min.", "Together these used 6.5 vCPU-hours.", "Its runs, timed or not, include those on the perfect crystal, but not any shared ones behind its element's energy."]}}